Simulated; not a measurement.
{"formula": "Rb3Ta(O2)4", "space_group": "I-42m", "property": "surface energy and band edges", "of": {"face": "(3 0 1)", "terminations": ["O, with 2 O at 0.09 Å beneath it as cut", "RbO, with Ta at 0.53 Å beneath it as cut"]}, "method": {"name": "r²SCAN on a slab", "program": "dft"}, "notes": ["The cut breaks 26.0 Rb–O (2.81 to 3.33 Å), 3.4 Ta–O (2.00 to 2.06 Å) and 1.1 O–O (1.49 Å) bonds per nm², for the two new faces together.", "The slab's two sides differ, so its energy and stress are their means, and any pair of numbers is in the order of the terminations.", "The slab is bare and stoichiometric. A learned potential (PET-OMat) chose its cut.", "The values leave out spin–orbit coupling.", "The remaining notes are on the crystal's structure and ground state.", "In a wide-gap oxide of Ti, V, Nb, Ta, Mo or W, the gap in r²SCAN is typically 0 to 15% below the measured edge of absorption, by our tests."], "caution": "Some of these results are doubtful; see the notes after them.", "structure": {"cell": {"a": 7.096, "c": 7.977}, "sites": [["Rb", "2a", 0, 0, 0], ["Rb", "4d", 0, 0.5, 0.25], ["Ta", "2b", 0, 0, 0.5], ["O", "8i", 0.135, 0.135, 0.3153], ["O", "8i", 0.2045, 0.2045, 0.4809]], "relaxed_in": "r²SCAN", "starting_structure": "a calculated one from the Materials Project", "slab": {"atoms": 96, "thickness_A": 18.1, "surface_cell": {"a": 7.1, "b": 12.98, "gamma": 74.1}}}, "values": {"mean_surface_energy_J_per_m2": null, "ionisation_energy_eV": null, "electron_affinity_eV": null}, "ground_state": {"method": "r²SCAN", "program": "dft", "energy_above_hull_meV_per_atom": 96, "magnetic_order": "none"}, "notes_on_the_results": {"notes": ["As cut, the slab has an electric field inside, from a polar cut or from charge that passes between its sides, and it wasn't relaxed. Another termination of this face needn't have one. Such a field tilts a slab's levels, and makes its energy depend on its thickness. So its figures are unreliable, and none is given as a value."], "on_the_method": {"known_error": "None applies, since it gives no value."}}, "run_times": {"this_property": ["The learned potential PET-OMat, first guess at the structure, which DFT may not use (12 atoms): 11 s on 4 vCPUs (Intel Xeon).", "The learned potential PET-OMat, screening and relaxations of candidate slabs, 4 runs (at most 128 atoms): from 79 s (1 face) to 9.0 min (12 faces) on 16 vCPUs, summing to 17 min.", "r²SCAN single point, 2 runs (96 atoms, cell with vacuum): 5 s (6 k-points) and 13 s (40 k-points) on one H100 GPU.", "r²SCAN single point, 13 runs: from 10 s (12 atoms, 63 k-points) to 3.8 min (36 atoms, 64 k-points, cell with vacuum) on 4 vCPUs, summing to 14 min.", "r²SCAN single point, 2 runs: 34 s (12 atoms, 1,160 k-points) and 1.8 min (48 atoms, 81 k-points, cell with vacuum) on 16 vCPUs (AMD EPYC).", "r²SCAN relaxation in a fixed cell, 2 runs (72 atoms, 6 k-points, cell with vacuum): 33 s (5 steps) and 43 s (6 steps) on 16 vCPUs (AMD EPYC).", "r²SCAN relaxation in a fixed cell, 2 runs (cell with vacuum): 4 s (36 atoms, 36 k-points, 4 steps) and 4 s (48 atoms, 6 k-points, 5 steps) on one H100 GPU.", "r²SCAN relaxation in a fixed cell, 2 runs (36 atoms, 9 k-points, cell with vacuum): 36 s (5 steps) and 62 s (8 steps) on 4 vCPUs.", "r²SCAN relaxation in a fixed cell, 3 runs (cell with vacuum): from 26 s (60 atoms, 9 k-points, 5 steps) to 2.0 min (60 atoms, 36 k-points, 6 steps) on 16 vCPUs (Intel Xeon), summing to 3.9 min.", "r²SCAN single point, 6 runs (cell with vacuum): from 12 s (60 atoms, 9 k-points) to 1.7 min (60 atoms, 64 k-points) on 16 vCPUs, summing to 4.9 min.", "r²SCAN single point, 3 runs (cell with vacuum): from 35 s (36 atoms, 4 k-points) to 77 s (48 atoms, 4 k-points) on 4 vCPUs (Intel Xeon), summing to 2.9 min.", "r²SCAN single point with band energies, 3 runs (cell with vacuum): from 58 s (60 atoms, 9 k-points, bands at 16 k-points) to 1.9 min (96 atoms, 6 k-points, bands at 14 k-points) on 16 vCPUs (Intel Xeon), summing to 4.2 min.", "r²SCAN single point with band energies (12 atoms, 3×3×3 k-mesh, bands at 1 k-point): 11 s on 4 vCPUs (Intel Xeon).", "HSE06 single point with band energies, 2 runs (12 atoms, 3×3×3 k-mesh, bands at 1 k-point): 11 to 13 s each on 16 vCPUs.", "HSE06 single point, 4 runs (cell with vacuum): from 53 s (36 atoms, 4 k-points) to 3.0 min (36 atoms, 9 k-points) on 16 vCPUs (Intel Xeon), summing to 7.8 min.", "r²SCAN single point with band energies (12 atoms, 32 k-points, bands at 1 k-point): 4 s on 4 vCPUs (AMD EPYC 9R45).", "Together these used 12 vCPU-hours and 27 s of an H100.", "These runs were for 6 cuts of its faces together."]}}